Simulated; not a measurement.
{"formula": "TmPO4", "space_group": "I4_1/amd", "property": "the optical frequencies, with the atoms that move in each", "method": {"name": "lattice dynamics at Γ, starting from the crystal as relaxed in r²SCAN+rVV10", "program": "our DFT code", "run_in": "r²SCAN+rVV10", "as_run": ["Our DFT code calculated the vibrations at Γ from displacements in r²SCAN+rVV10, for the relaxed crystal."], "in_general": "The harmonic frequencies at the zone centre of the primitive cell are calculated in the ground state's own method and magnetic order, for a metal or an insulator. They leave out the longitudinal shift, anharmonicity and the rest of the zone, so they can't show that a crystal is stable. Against 15 or more crystals' measurements, r²SCAN's and HSE06's highest frequency was typically 2 or 3% off, more if soft. Our DFT code gives the force constants, or VASP the forces on displaced atoms, from which our own scripts take them. The scripts impose the crystal's symmetry and the acoustic sum rule, and find the modes.", "caveats": ["Our PAW files hold the 4f electrons of Tm in the core, as those of a trivalent ion, so its 4f moments and levels are left out unless a method treats that shell by name."]}, "notes": ["Our DFT code calculated the vibrations at Γ from displacements in r²SCAN+rVV10, for the relaxed crystal."], "structure": {"origin_choice": 2, "cell": {"a": 6.775, "c": 5.94}, "sites": [["Tm", "4a", 0, 0.75, 0.125], ["P", "4b", 0, 0.25, 0.375], ["O", "16h", 0, 0.0729, 0.2128]], "relaxed_in": "r²SCAN+rVV10", "starting_structure": "a measured one from the Crystallography Open Database"}, "values": {"lowest_optical_vibration_at_Γ_in_cm⁻¹": 113, "highest_vibration_at_Γ_without_the_longitudinal_shift_in_cm⁻¹": 1075}, "notes_on_the_results": {"notes": ["Optical vibrations at Γ in cm⁻¹, each with the element that has the largest share of its kinetic energy: 113 (100% O), 136 (×2, 78% Tm), 144 (95% Tm), 187 (×2, 78% O), 209 (×2, 49% O), 242 (100% O), 269 (55% O), 311 (×2, 71% O), 320 (66% O), 325 (100% O), 348 (×2, 96% O), 420 (100% O), 486 (100% O), 512 (×2, 70% O), 563 (100% O), 576 (×2, 78% O), 635 (65% O), 660 (70% O), 996 (100% O), 999 (×2, 60% O), 1012 (100% O), 1032 (×2, 60% O), 1072 (56% O), 1075 (61% O). In a polar crystal these are the transverse frequencies.", "Each element's frequency in cm⁻¹, if one of its atoms moved in every primitive cell, all in step, with the other atoms held, as a root mean square over sites and directions: Tm 157, P 739 and O 605. The root mean square of all the frequencies at Γ, with the three acoustic ones as zero, is 582 cm⁻¹."]}, "run_times": {"this_calculation": ["Our DFT code, r²SCAN+rVV10 finite-difference Γ-point phonons with their ground state (12 atoms, 4×4×4 k-mesh): 1.8 min on 16 vCPUs (AMD EPYC)."]}}